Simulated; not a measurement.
{"formula": "FeNi4Ga", "space_group": "C2/m", "property": "magnetocrystalline anisotropy and orbital moments", "method": {"name": "r²SCAN with spin–orbit coupling, in the projected form, by second variation, summed by tetrahedra", "program": "dft", "known_error": "On 20 ferromagnetic metals in our tests, given their measured structures and orders, it had the measured easy direction for 16 and the anisotropy constant within a factor of two for 10, but another order can reverse its sign. r²SCAN has no unique form for spins that can tilt. On 60 random magnets with small cells, in the DFT code but with smearing, older PAW data and coarser k-meshes, the spin–orbit part in its multicollinear form, which we trust less, differed from the projected form's by a median of 21%, and had the other sign for 6. In the projected form, second variation came within 10% of self-consistent runs for 56 of the 58 of those that had both."}, "notes": ["The anisotropy is for 0 K, and includes the dipolar energy. We haven't tested the orbital moments against measurements.", "The remaining notes are on the crystal's structure and ground state.", "r²SCAN puts the magnetic metals Cr, Fe and Co too low in energy beside many of their compounds, so one that has been made can seem unstable, most of all where that element is among its competing phases.", "r²SCAN can give a metal moments that are too large, or that the real one lacks, and can choose the wrong order."], "caution": "The crystal's structure or ground state is in some doubt; see the notes after the results.", "values": {"anisotropy_constant_MJ_per_m3": 0.0066, "anisotropy_energy_meV_per_magnetic_atom": 0.0009, "hard_axis": "[0.30 0 1]", "direction_is_clear_of_the_k_point_error": false, "orbital_moments_μB": {"spins along b": {"Fe": 0.043, "Ni1": 0.028, "Ni2": 0.026}, "spins along [1 0 0.04]": {"Fe": 0.056, "Ni1": 0.037, "Ni2": 0.035}}}, "structure": {"cell": {"a": 8.373, "b": 2.598, "c": 6.735, "beta": 113.49}, "sites": [["Fe", "2a", 0, 0, 0], ["Ni", "4i", 0.3322, 0, 0.1641], ["Ni", "4i", 0.3364, 0, 0.6704], ["Ga", "2c", 0, 0, 0.5]], "relaxed_in": "r²SCAN", "starting_structure": "a calculated one from the Alexandria database"}, "ground_state": {"method": "r²SCAN", "program": "dft", "energy_above_hull_meV_per_atom": 81, "magnetic_order": "antiferromagnetic", "kind_of_order_is_decided_in_this_method": false}, "notes_on_the_results": {"notes": ["In the calculated order, spins are parallel out to 4.21 Å, and opposed in all of the Ni1–Ni1 pairs at 4.27 Å and in none of the Fe–Fe pairs at 4.38 Å. That leaves out the Ni atoms with smaller moments. An element's sites are numbered as they come in the structure. The real crystal's pattern can be another.", "Spin–orbit coupling is added to the collinear state by second variation. In r²SCAN the spin moments within atomic spheres are Fe ±3.09, Ni1 ±0.51, Ni2 ±0.44 μB. The magnetic atoms are taken to be those of Fe and Ni1.", "The easiest direction comes out as b. Spins along [1 0 0.04] cost 0.0009 meV per magnetic atom more, and along [0.30 0 1], the hardest, 0.1188. The barrier between the first two is K = 0.007 MJ/m³, to within about 0.015 from the k-points and how they are summed. K is too near its error, so which direction is easier isn't settled.", "In meV per magnetic atom, the energy along [1 0 0.04] less that along b is made of −0.0178 from spin–orbit coupling in second variation with smearing, +0.0036 from removing the smearing and +0.0152 from the dipolar fields between the atoms (without a sample's shape). Half the change in each element's spin–orbit energy is Fe −0.0179, Ni +0.0026, Ga −0.0034. That splits what two elements cause together equally between them, and would add up to the first part if second order were exact.", "Orbital moments are means over a site's atoms, projected on orthogonalised (Löwdin) atomic orbitals, in second variation, and positive where parallel to the atom's spin.", "The dipolar part is summed over the spin density of the run without spin–orbit coupling. It leaves out each atom's field on itself, taking an atom to be all the points that lie nearest to it. With touching spheres as the atoms, it would be +0.0150 meV per magnetic atom, in place of +0.0152.", "In its projected form, r²SCAN sees the spin density only along the direction that is being tested, so a tilt of the spins away from that direction has no exchange field.", "The finest k-mesh has 3,000 points. The directions' energies are summed on it by tetrahedra, which have no smearing but converge more slowly with the k-mesh. The density, the spin and orbital moments and the elements' shares have a Gaussian smearing of 0.1 eV. The PAW data and the cutoff, of 561 eV, are the defaults of the DFT code.", "The remaining notes are on the crystal's structure and ground state.", "The magnetic order is undecided, since the lowest states are too close to rank with confidence."]}, "run_times": {"this_property": ["r²SCAN single point (12 atoms, 375 k-points, spin-polarised): 38 s on 8 vCPUs (Intel Xeon).", "NumPy and SciPy, dipolar sum over the spin density: 6 s on 8 vCPUs (Intel Xeon).", "r²SCAN single point with force-theorem magnetic anisotropy, continued from the converged state (12 atoms, 375 k-points, 3,000-point k-mesh for the non-self-consistent bands, spin-polarised): 14 min on 8 vCPUs (Intel Xeon).", "Together these used 2.0 vCPU-hours."]}}